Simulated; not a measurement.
{"formula": "Sc3Zn2Ga", "space_group": "P-3m1", "property": "optical response and colour of a metal", "method": {"name": "r²SCAN", "program": "dft", "known_error": "In our tests on 21 metals, its reflectance near 633 nm missed the measured one by 4 percentage points in the median, but by 19 to 28 in copper, TiN and AuAl₂, and in an earlier test by 38 in VN."}, "notes": ["The spectrum is that of independent particles, without local fields or spin–orbit coupling. The free electrons' damping isn't calculated, but taken as 0.1 eV. The transitions between bands are smeared by 0.1 eV, and their lifetimes, which would smooth peaks and dips, are left out.", "A reflectance is a flat surface's at normal incidence, and the colour is that of its mirror reflection in daylight. They and ε are means over polarisations. The film is free-standing and has that mean ε, and the sunlight is AM1.5G. The sphere is far smaller than the wavelength, and a value for a range is a mean over photon energy.", "The lowest plasmon is taken as the first energy at which ε₁ rises through zero with an ε₂ under 2, or under 5 if that zero is sharp. The strongest peak of energy loss can lie far higher. Over 8 eV ε₁ often grazes zero, so the plasmon can be many eV wide, and another zero could have counted. Its energy hasn't been tested against measurement."], "structure": {"cell": {"a": 4.709, "c": 5.783}, "sites": [["Sc", "1a", 0, 0, 0], ["Sc", "2d", "1/3", "2/3", 0.3355], ["Zn", "2d", "1/3", "2/3", 0.8474], ["Ga", "1b", 0, 0, 0.5]], "relaxed_in": "r²SCAN", "starting_structure": "a calculated one from the Alexandria database"}, "values": {"unscreened_plasma_energy_of_free_electrons_eV": 3.66, "least_unscreened_plasma_energy_over_polarisations_eV": 3.59, "polarisation_of_plasmon_and_onset": "none, as they are those of the mean ε", "lowest_plasmon_eV": 13.68, "interband_onset_eV": null, "reflectance_percent": {"450 nm": 50, "550 nm": 52, "633 nm": 55, "650 nm": 55}, "permittivity_at_633_nm": {"ε1": 1.8, "ε2": 24}, "interband_ε2": {"0.5 eV": 7.7, "0.75 eV": 3.0, "1 eV": 6.8, "1.25 eV": 16, "1.5 eV": 25, "2 eV": 23, "3 eV": 13, "5 eV": 7.5}, "colour_CIELAB": {"L*": 78, "a*": 2, "b*": 3, "C*": 4}, "sunlight_absorbed_by_an_opaque_piece_percent": 48, "daylight_through_a_10_nm_film_percent": 23, "width_of_hyperbolic_range_eV": 0.0, "absorption_of_a_small_sphere_in_water_um2_per_um3": {"400 to 700 nm": 15, "700 to 1350 nm": 3.8}, "mean_interband_ε2_from_800_to_2500_nm": 11}, "ground_state": {"method": "r²SCAN", "program": "dft", "energy_above_hull_meV_per_atom": 0, "magnetic_order": "none"}, "notes_on_the_results": {"notes": ["The free electrons' plasma energy is 3.66 eV (3.7 across c and 3.6 along c). The mean ε₁ first rises through zero at 0.83 eV, but with an ε₂ of 6.0 that is too damped to count as a plasmon. The lowest zero that is sharp, or has little loss, is the plasmon at 13.68 eV.", "Up to 8 eV, the mean ε₂ of the transitions between bands has local peaks of 27 at 1.7 eV and 12 at 6.0 eV. It is already over 1 at 0.3 eV, the lowest energy that is looked at, so no onset is given. A clear window, in which it stays under 1 just above the plasmon, is looked for only where the plasmon lies under 5 eV.", "Between 0.5 and 5 eV, a small sphere of it in water absorbs with its most prominent peak at 0.80 eV, where its cross-section for each volume is 14 μm² per μm³ and ε is −3.5 + 5.6i for the polarisation that absorbs most. By 5 eV that cross-section has risen further, to 61. The sphere's plasmon needs ε₁ near −3.5 and a small ε₂.", "From 5.11 eV to 5.34 eV, ε₁ is negative for one polarisation and positive for another, and that is the widest of several such stretches. But to count as hyperbolic it has to be larger in size than ε₂ in both, and no such range is 0.05 eV wide. Within that stretch it comes nearest at 5.27 eV, where ε is −0.22 + 7.4i across c and 0.23 + 7.9i along c."]}, "run_times": {"this_property": ["r²SCAN single point with independent-particle optics (6 atoms, 486 k-points, 85 bands, k·p interpolation between the k-points): 50 s on 4 vCPUs (AMD EPYC)."]}}